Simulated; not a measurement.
{"property": "core-level binding energies and their shifts (XPS)", "surface": "AlN(10-10), with one OH on each top Al and one H on each top N", "species": "AlCl3 (aluminium trichloride), adsorbed whole. Its Al is bonded to 1 O of the surface. It accepts 3 hydrogen bonds. Within the slab 1 O–H bond opened and 1 O–H bond formed.", "structure_from": "r²SCAN+rVV10 in our DFT code relaxed it, after a search with a learned potential. It's the lowest structure found in which the adsorbate stays whole, and its reactions, which may lead lower, weren't searched for. In that functional it lies at -2.29 eV from the clean slab and the free adsorbate.", "series": ["Core levels after adsorption of the methylaluminium chlorides on AlN(10-10), with one OH on each top Al and one H on each top N, changing the number of Cl", "Core levels after adsorption of compounds of Al on AlN(10-10), with one OH on each top Al and one H on each top N, changing the ligands", "Core levels after adsorption of AlCl3 on AlN(10-10), changing how the surface is ended"], "slab": "The slab was cut from the bulk crystal, with 4 bilayers and the same ending on its back. That and the lowest 2 bilayers are held. The best arrangements from annealing with the learned potential PET-MAD-S were at most 0.01 eV lower in DFT. Here its cell has 49 Al, 48 N, 12 O, 24 H and 3 Cl in all, on 0.93 nm², which makes 1.08 of the added species per nm². The clean face is metastable, as a rearranged form of a slab of 132 atoms lies about 1.3 eV lower in r²SCAN+rVV10.", "definition": "A binding energy is the energy that takes one electron out of that atom's core shell, with the other electrons relaxed and the nuclei held, as in the main line of an X-ray photoelectron spectrum (XPS). It counts from the clean face's vacuum level, with the substrate's own lines held where they are on the clean face, as spectra are aligned in practice. A measured spectrum counts from the sample's Fermi level, and so lies several eV lower, so it's the distances between the lines here, the substrate's included, that compare with one. A shift is this line less the other, so that a positive one is a higher binding energy. Its initial-state part is the change in the depth of the shell's Kohn–Sham level without a hole, and its final-state part is the rest, which is negative where the hole is better screened. Satellites, multiplets and vibrations are left out.", "method": "Plane-wave PAW DFT in VASP 6.6.1, in r²SCAN, HSE06 and PBEsol, all on that one structure, with a cutoff of 450 eV, real-space projectors, Gaussian smearing of 0.05 eV, the Γ point, and the Coulomb kernel cut off across the vacuum. The PAW files are Al_GW, N_GW, O, H and Cl_GW. Each energy is the difference of two self-consistent total energies, with and without the hole (ΔSCF). The hole is spherical and has no spin, and the rest of the core is frozen. The runs have no spin. The electron leaves the slab. Our own classical correction turns the thin slab, with a hole in every cell, into a thick solid with one hole. It treats the hole as a charge in a layered dielectric (after Komsa and Pasquarello, Phys. Rev. Lett. 110, 095505, 2013), whose permittivity is the slab's own answer to a field in r²SCAN. With a hole the bands' fillings are held, with few or no empty bands, so VASP's warnings of too few bands and of their order are expected. The energy is minimised until a step gains under 3 meV, or for at most 16 steps (twice, if those still gain over 30), in PBEsol from the ground state's orbitals, and then in each other functional from the last one's. That aims at the state which grows out of the ground state, though where the hole pulls an empty level down, electrons can drift into it. Charges are Bader's, from critic2, and count the hole's own. They're only a rough guide to a shift, since a hole makes its atom's basin swell, and the border between two atoms of one element moves easily. So a species' gain of Bader electrons overstates what the hole draws from the slab, most of all where its atom is bonded to the surface. A bond here is a distance within about 0.4 Å of the sum of two covalent radii.", "scale": "The calculation gives only differences, so each functional is made to match one measured line of each element, which no shift depends on: Al 2p3/2 at 72.7 eV from the Fermi level in aluminium (as given by Preobrajenski et al., 2021), with HSE06 made to match r²SCAN on AlCl3 gas instead; Cl 2p3/2 at 207.39 eV in HCl gas (as given by Beach, 1985); O 1s at 539.9 eV in H2O gas (as given by Ozaki et al., 2016); N 1s at 405.52 eV in NH3 gas (as given by Jana and Herbert, 2023). ", "known_errors": "Our lab check was on OH, water and small molecules on oxides, half of them on TiO₂. r²SCAN missed 14 measured shifts between two lines of one element in one sample by 0.30 eV on average, or 11% of their mean size (HSE06 by 0.31 eV and PBEsol by 0.29 eV), and by 1.1 at most, and had the right sign in 14 of the 14 of 0.2 eV or more. It missed 4 distances between lines of unlike elements by 0.34 eV on average, or 0.16% (HSE06 by 0.26 eV and PBEsol by 0.53 eV), and by 0.5 at most. That met our own marks. It had no case like this one, with such a species on this sort of substrate, so these values' errors may be larger. The scale of Al is set in a metallic crystal, and carries over to other materials less well. On such scales r²SCAN's binding energies of gases were off from measurements by -0.1 to +0.1 eV for Sn, -1.2 to -0.3 eV for Ti, -1.1 to -0.3 eV for Cr, +0.3 to +0.4 eV for Fe and +0.2 to +0.9 eV for Co (at most 0.3%), and no other element was tested. A distance between such a line and another element's has that error too, and shifts between like compounds should be surer. On the molecules by which we chose the PAW files, r²SCAN's shifts differed on average from those of all-electron PySCF, whose whole core relaxes, by 0.15 eV for Al (6%; 6 molecules; 0.09 eV in the final-state part alone), 0.09 eV for Cl (3%; 7 molecules; 0.03 eV in the final-state part alone), 0.03 eV for O (2%; 8 molecules; 0.05 eV in the final-state part alone) and 0.04 eV for N (1%; 8 molecules; 0.02 eV in the final-state part alone). In tests on a few insulators and semiconductors, a line moved by 0.03 eV on average and 0.16 at most with the holes twice as far apart, at the same coverage (21 holes, in PBEsol); by 0.03 eV on average and 0.10 at most with a thicker slab (9 holes, in PBEsol); by 0.01 eV on average and 0.08 at most with a finer k-mesh (15 holes, in PBEsol); by 0.03 eV on average and 0.13 at most with a cutoff of 600 eV and exact projectors (9 holes, in r²SCAN). Between our thin slabs of one compound, the distance of the substrate's own lines from each other varies by up to about 0.4 eV (0.7 in SrTiO₃). No shift of a surface species from a free molecule was checked against measurements, and such a one also has the error of the face's vacuum level. The lines are for this coverage, and include the field of the species in the other cells. In three PBEsol tests outside metals, a quarter of the coverage moved a line by 0.14 to 0.37 eV, or 14 to 27% of the species' change to the vacuum level. A line also depends on its structure: bonds 0.02 Å shorter moved one molecule's Hf 4f by 0.22 eV.", "substrate": {"about": "Its own lines are of a hole on one atom near the clean slab's middle, which is only 6 Å under its outermost atoms, moved by their initial-state shifts to the mean of that element's atoms there.", "binding_energy_eV": {"Al 2p3/2": {"r²SCAN": 78.35, "HSE06": 78.31, "PBEsol": 78.13}, "N 1s": {"r²SCAN": 401.78, "HSE06": 401.89, "PBEsol": 401.87}}, "electronic_permittivity_in_the_slab's_middle_in_r²SCAN": 4.1, "change_of_the_vacuum_level_from_the_clean_face's_in_r²SCAN_eV": 1.31}, "lines": [{"line": "Al 2p3/2", "atom": "Al1", "which_is": "Al in AlCl3, bonded to 3 Cl, and to O of the surface", "atoms_like_it_with_itself": 1, "bond_lengths_ang": {"Cl": [2.15, 2.16, 2.18], "surface O": [1.7]}, "height_over_the_clean_face's_outermost_heavy_atom_ang": 1.6, "binding_energy_eV": {"r²SCAN": 79.01, "HSE06": 78.95, "PBEsol": 78.76}, "shifts": [{"from": "the substrate's own line", "eV": {"r²SCAN": 0.66, "HSE06": 0.64, "PBEsol": 0.63}, "initial-state_part_in_r²SCAN_eV": -0.01, "final-state_part_in_r²SCAN_eV": 0.67}, {"from": "free AlCl3's Al bonded to 3 Cl", "eV": {"r²SCAN": -3.63, "HSE06": -3.69, "PBEsol": -3.65}, "initial-state_part_in_r²SCAN_eV": -2.55, "final-state_part_in_r²SCAN_eV": -1.08}], "in_r²SCAN": {"bader_charge_without_and_with_the_hole_e": [2.42, 2.68], "species'_gain_of_bader_electrons_with_the_hole": 0.19, "correction_for_the_hole's_images_already_included_eV": 4.16}}, {"line": "Cl 2p3/2", "atom": "Cl2", "which_is": "Cl in AlCl3, bonded to Al", "atoms_like_it_with_itself": 3, "bond_lengths_ang": {"Al": [2.15]}, "hydrogen_bonds": ["accepted from O, 2.29 Å from the H"], "height_over_the_clean_face's_outermost_heavy_atom_ang": 2.3, "binding_energy_eV": {"r²SCAN": 203.59, "HSE06": 203.57, "PBEsol": 203.58}, "shifts": [{"from": "free AlCl3's Cl bonded to Al", "eV": {"r²SCAN": -2.84, "HSE06": -2.86, "PBEsol": -2.86}, "initial-state_part_in_r²SCAN_eV": -1.77, "final-state_part_in_r²SCAN_eV": -1.07}], "in_r²SCAN": {"bader_charge_without_and_with_the_hole_e": [-0.81, 0.02], "species'_gain_of_bader_electrons_with_the_hole": 0.11, "range_of_the_like_atoms'_initial-state_shifts_from_this_one_eV": [-0.01, 0.27], "correction_for_the_hole's_images_already_included_eV": 4.25}}, {"line": "O 1s", "atom": "O3", "which_is": "surface O bonded to Al, and to Al of the species", "atoms_like_it_with_itself": 1, "bond_lengths_ang": {"Al": [1.69], "species Al": [1.7]}, "height_over_the_clean_face's_outermost_heavy_atom_ang": -0.1, "binding_energy_eV": {"r²SCAN": 534.7, "HSE06": 534.62, "PBEsol": 534.73}, "in_r²SCAN": {"bader_charge_without_and_with_the_hole_e": [-1.64, -0.91], "correction_for_the_hole's_images_already_included_eV": 3.9}}, {"line": "O 1s", "atom": "O4", "which_is": "surface O bonded to 2 H and Al", "atoms_like_it_with_itself": 1, "bond_lengths_ang": {"H": [1.0, 1.03], "Al": [1.82]}, "hydrogen_bonds": ["donated to Cl, 2.03 Å from the H", "donated to O, 1.53 Å from the H"], "height_over_the_clean_face's_outermost_heavy_atom_ang": 0.0, "binding_energy_eV": {"r²SCAN": 538.79, "HSE06": 538.78, "PBEsol": 538.61}, "in_r²SCAN": {"bader_charge_without_and_with_the_hole_e": [-1.47, -0.93], "correction_for_the_hole's_images_already_included_eV": 3.89}}], "agreement_of_the_functionals": {"shifts_whose_sign_they_agree_on": 3, "shifts_whose_sign_they_disagree_on": 0, "their_mean_span": "0.04 eV, or 2% of the shifts' mean size"}, "clean_face's_top_atoms'_binding_energies_in_r²SCAN_eV": ["O bonded to H and Al, 0.0 Å deep: 536.44", "Al bonded to O and 3 N, 1.6 Å deep: 78.50", "Al bonded to 4 N, 2.6 Å deep: 78.54"], "structure": {"about": "In Å, with z along the outward normal. The atoms with lines are numbered, and the rest of the species and the slab's nearest atoms follow.", "cell_ang": [[10.556, 0.0, 0.0], [-4.685, 8.773, 0.0], [0.0, 0.0, 26.0]], "atoms": ["Al1 0.00 0.00 0.00", "Cl2 -1.91 0.59 0.77", "O3 0.16 0.45 -1.63", "O4 2.92 1.93 -1.55", "Cl 1.64 0.99 1.03", "Cl 0.22 -2.15 0.10", "H 2.40 1.65 -0.74", "H 3.82 2.38 -1.32", "Al -0.33 0.80 -3.21", "Al 2.38 2.26 -3.26", "H -2.71 -0.85 -0.82", "H 0.92 -1.64 -2.33", "H 3.69 -0.20 -2.31", "O 5.15 3.08 -1.59", "N 1.31 1.02 -4.15", "N 4.02 2.48 -4.13", "H -1.43 2.79 -2.36", "N -1.24 2.45 -3.31", "H 1.28 4.28 -2.35", "N 1.49 3.91 -3.29", "H -2.19 4.90 -0.89", "N 1.11 -1.94 -3.29", "N -1.44 -0.44 -4.11", "N 3.85 -0.47 -3.29", "O -3.03 -1.32 -1.60", "H 5.72 3.48 -0.92", "Al 5.13 3.72 -3.23", "H 4.05 5.73 -2.33", "O -2.60 4.45 -1.63", "Al 2.17 -0.65 -4.14"]}, "run_times": ["the ground state of a slab in VASP, in PBEsol and then r²SCAN and then HSE06, with its answer to a field (136 atoms): 933 s on 16 vCPUs (AMD EPYC).", "a core hole of a slab in VASP, in PBEsol and then r²SCAN and then HSE06, 4 runs (136 atoms): 353 to 660 s each on 16 vCPUs (AMD EPYC, Intel Xeon)."]}